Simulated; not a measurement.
{"formula": "Fr5TlCl6", "space_group": "C2/m", "property": "electric field gradients and quadrupole couplings", "method": {"name": "r²SCAN+rVV10", "program": "dft", "known_error": "In our tests on 74 crystals, 83 quadrupole couplings of various elements lay typically 10% from the measured ones, and within 25% four times in five, though small ones can be far off."}, "notes": ["The gradients are for atoms at rest. Vzz is the tensor's principal value of largest size. A coupling is the size of eQVzz/h, for the isotope's tabulated quadrupole moment Q (Stone, IAEA, INDC(NDS)-0833, 2021). A site's number counts its element's sites in the structure's order.", "Spin–orbit coupling is left out, which can move the gradients at and beside Tl. In our tests it moved some heavy elements' by next to nothing, and Bi's in Bi₂Se₃ by over half.", "The remaining notes are on the crystal's structure and ground state.", "Nearly all the compounds of Fr from which the hull is built are copies of like elements' compounds, so a missing competing phase is likelier than usual.", "Without spin–orbit coupling, the gap in r²SCAN+rVV10 of a halide of Tl or Pb is typically about 10% too narrow.", "With spin–orbit coupling a gap in r²SCAN+rVV10 is usually too narrow, so it needn't be nearer the real one than the gap without."], "values": {"sites": {"Fr1": {"Vzz_1e21_V_per_m2": -13.6, "asymmetry": 0.34}, "Fr2": {"Vzz_1e21_V_per_m2": -6.92, "asymmetry": 0.68}, "Fr3": {"Vzz_1e21_V_per_m2": 7.86, "asymmetry": 0.21}, "Tl": {"Vzz_1e21_V_per_m2": 1.11, "asymmetry": 0.18}, "Cl1": {"Vzz_1e21_V_per_m2": 1.81, "asymmetry": 0.19, "Vzz_axis": "along its bonds to Fr and Tl", "isotope": "35Cl", "quadrupole_coupling_size_MHz": 3.57, "highest_NQR_line_MHz": 1.8}, "Cl2": {"Vzz_1e21_V_per_m2": 1.81, "asymmetry": 0.12, "Vzz_axis": "along its bonds to Fr and Tl", "isotope": "35Cl", "quadrupole_coupling_size_MHz": 3.58, "highest_NQR_line_MHz": 1.8}}}, "structure": {"cell": {"a": 8.52, "b": 14.722, "c": 8.487, "beta": 109.55}, "sites": [["Fr", "2a", 0, 0, 0], ["Fr", "4g", 0, 0.328, 0], ["Fr", "4h", 0, 0.1648, 0.5], ["Tl", "2d", 0, 0.5, 0.5], ["Cl", "4i", 0.2687, 0, 0.7446], ["Cl", "8j", 0.2351, 0.3431, 0.7368]], "relaxed_in": "r²SCAN+rVV10", "starting_structure": "a guess, made by putting other elements into another crystal's structure, with its cell estimated from like compounds, by learned potentials and a fit to DFT's volumes"}, "ground_state": {"method": "r²SCAN+rVV10", "program": "dft", "energy_above_hull_meV_per_atom": 54, "magnetic_order": "none"}, "notes_on_the_results": {"notes": ["By Löwdin's projections, Cl1's p orbital along the axis of Vzz holds 1.88 electrons, and the two across it 1.93 each on average; Cl2's p orbital along the axis of Vzz holds 1.88 electrons, and the two across it 1.93 each on average. These counts move charge from anions to cations, so they compare only between sites with like neighbours, and to about 0.03 electron. In our tests an imbalance of under 0.2 electron followed the gradient poorly.", "We haven't compared a gradient at Fr1, Fr2, Fr3 and Tl with measurement, so the known error doesn't cover it."]}, "run_times": {"this_property": ["r²SCAN+rVV10 single point with electric field gradients (12 atoms, 100 k-points): 17 s on 16 vCPUs (Intel Xeon).", "r²SCAN+rVV10 single point (12 atoms, 100 k-points): 12 s on 16 vCPUs (AMD EPYC).", "Together these used 7.7 vCPU-minutes."]}}